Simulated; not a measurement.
{"formula": "CsRb2Np3S8", "space_group": "R3m", "property": "band gap", "method": {"name": "HSE06, without phonons or spin–orbit coupling", "program": "dft", "known_error": "We have no test on such magnets, and in our tests on four magnetic dioxides of actinides HSE06 missed the measured gap by 0.3 eV on average."}, "notes": ["Whether the gap is direct is judged in the zone of the magnetic cell, which is twice as large as the crystal's primitive cell and folds its bands.", "Spin–orbit coupling, which is left out, splits a partly filled f shell, and may change this gap markedly.", "The remaining notes are on the crystal's structure and ground state.", "A partly filled 5f shell has several states in r²SCAN, and a calculation can end in one that is up to 0.1 eV per atom above the lowest, with another gap and another ranking of the magnetic orders.", "The ground state's moments on neptunium are the spins alone, without the orbital moments that spin–orbit coupling brings. The real moments on neptunium, and their order, may be quite different, or they may vanish.", "r²SCAN puts the filled 5f levels of neptunium too high and the empty ones too low, so the real gap may be much wider than r²SCAN's.", "r²SCAN+rVV10 can choose the wrong magnetic order, or give one to a crystal that really has none."], "caution": "The crystal's structure or ground state is in some doubt; see the notes after the results.", "structure": {"cell": {"a": 8.191, "c": 23.92}, "sites": [["Cs", "3a", 0, 0, 0], ["Rb", "3a", 0, 0, 0.2718], ["Rb", "3a", 0, 0, 0.638], ["Np", "9b", 0.1662, 0.8338, 0.4712], ["S", "3a", 0, 0, 0.4106], ["S", "3a", 0, 0, 0.8623], ["S", "9b", 0.1481, 0.8519, 0.7468], ["S", "9b", 0.1842, 0.8158, 0.1965]], "relaxed_in": "r²SCAN+rVV10", "starting_structure": "a calculated one from the Alexandria database"}, "values": {"band_gap_eV": 1.46, "gap_type": "direct", "least_direct_gap_eV": 1.46, "band_gap_with_spin_orbit_eV": null}, "ground_state": {"method": "r²SCAN+rVV10", "program": "dft", "energy_above_hull_meV_per_atom": 108, "band_gap_eV": 0.65, "band_gap_with_spin_orbit_eV": 0.61, "magnetic_order": "ferrimagnetic"}, "notes_on_the_results": {"notes": ["Both edges belong to the majority spin.", "HSE06 with spin–orbit coupling isn't set up here for magnets. The change that the coupling makes in r²SCAN+rVV10 would leave a gap of 1.41 eV, but what it does to this partly filled shell there needn't hold in HSE06.", "The remaining notes are on the crystal's structure and ground state.", "In its magnetic order, a distortion shifts atoms by up to 0.08 Å, which is averaged out in the structure that is given."]}, "run_times": {"this_property": ["HSE06 single point with band energies, with its SCF unconverged, 2 runs (28 atoms, 4 k-points, bands at 4 k-points, spin-polarised): 2.4 to 4.9 min each on 32 vCPUs (Intel Xeon).", "PBEsol+U single point, 2 runs (28 atoms, 4 k-points, spin-polarised): 2.0 to 12 min each on 4 vCPUs (Intel Xeon).", "PBEsol+U search for the lowest filling of the orbitals (28 atoms, 4 k-points, spin-polarised, light settings): 18 min on 4 vCPUs (Intel Xeon).", "HSE06 single point with band energies (28 atoms, 4 k-points, bands at 4 k-points, spin-polarised): 21 min on 32 vCPUs (Intel Xeon).", "Together these used 17 vCPU-hours."]}}